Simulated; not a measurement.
{"formula": "CdIn2O4", "space_group": "Fd-3m", "property": "the gap in a hybrid whose share of exact exchange follows the crystal's screening", "method": {"name": "a dielectric-dependent hybrid, starting from the crystal as relaxed in r²SCAN", "program": "dft", "run_in": "DD-r²SCANH with spin–orbit coupling", "in_general": "DD-r²SCANH is r²SCAN with a share 1/ε∞ of exact exchange at every range. Elements beyond Ni bring spin–orbit coupling, except beside some lanthanides. Zero-point motion, narrowing wide gaps by up to 1 eV, is omitted. Allowing for both, over 39 solids (Riemelmoser et al., 2026, Nat. Commun. 17, 8323) its mean error was 0.1 eV for gaps under 4.5 eV and 0.4 above. HSE06 rivals it only below 2 eV. The DFT code gives the permittivity and the levels, and our own scripts find the band edges among them.", "caveats": ["This hybrid has no fitted number, but its authors chose r²SCAN as its base by agreement with measured band gaps, and this crystal may have been among those compared.", "It is calculated as a normal spinel, with all the Cd on the tetrahedral sites. Real samples can be partly inverted."]}, "notes": ["The DFT code calculated the crystal as relaxed in r²SCAN, with no atom moved, in the dielectric-dependent hybrid DD-r²SCANH, which here is r²SCAN with 22.9% exact exchange at every range.", "That share is the inverse of the electronic permittivity, which by perturbation theory in r²SCAN is 4.38."], "structure": {"origin_choice": 2, "cell": {"a": 9.201}, "sites": [["Cd", "8a", 0.125, 0.125, 0.125], ["In", "16d", 0.5, 0.5, 0.5], ["O", "32e", 0.2631, 0.2631, 0.2631]], "relaxed_in": "r²SCAN", "starting_structure": "a measured one from the Crystallography Open Database"}, "values": {"band_gap_by_DD-r²SCANH_in_eV": 3.39, "excess_of_the_least_direct_gap_over_the_band_gap_by_DD-r²SCANH_in_eV": 0.08, "electronic_permittivity_by_r²SCAN": 4.38}, "notes_on_the_results": {"notes": ["Band gap in DD-r²SCANH, with spin–orbit coupling: 3.39 eV, indirect, from L to Γ. The least direct gap is 3.47 eV, at Γ. Without the coupling the band gap is the same."]}, "run_times": {"this_calculation": ["r²SCAN DFPT permittivity and Born charges with their ground state (14 atoms, 4×4×4 k-mesh, further k-points of its own for the field's response): 53 s on 4 vCPUs (Intel Xeon Platinum 8259CL).", "r²SCAN-based global hybrid single point (14 atoms, 4×4×4 k-mesh): 16 s on 16 vCPUs (AMD EPYC).", "r²SCAN+SOC single point with band energies (14 atoms, 3×3×3 k-mesh, with a search for the band edges over many further k-points): 5 s on 16 vCPUs (AMD EPYC).", "r²SCAN-based global hybrid+SOC single point (14 atoms, 4×4×4 k-mesh): 2.6 min on 16 vCPUs (AMD EPYC).", "Together these used 50 vCPU-minutes."]}}